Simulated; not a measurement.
{"formula": "Ba3Fe2TiO8", "space_group": "Ama2", "property": "band gap", "method": {"name": "HSE06, without phonons or spin–orbit coupling", "program": "dft", "known_error": "In our tests on 44 magnetic insulators of 3d metals, HSE06 missed the measured gap, mostly an edge of absorption, by 0.7 eV on average, and was usually too wide."}, "notes": ["Excitations within a partly filled d shell can absorb light far below this gap.", "Coordinates of k are in the reciprocal axes of the conventional cell.", "The remaining notes are on the crystal's structure and ground state.", "r²SCAN+U can choose the wrong magnetic order, or give one to a crystal that really has none."], "structure": {"cell": {"a": 14.115, "b": 9.911, "c": 5.751}, "sites": [["Ba", "4b", 0.25, -0.0003, 0], ["Ba", "8c", 0.086, 0.1625, 0.4819], ["Fe", "8c", 0.1491, 0.3349, 0.0136], ["Ti", "4a", 0, 0, 0.9953], ["O", "4b", 0.25, 0.2503, 0.2093], ["O", "4b", 0.25, 0.467, 0.9532], ["O", "8c", 0.0772, 0.4093, 0.7295], ["O", "8c", 0.0769, 0.4154, 0.2458], ["O", "8c", 0.0883, 0.1579, 0.9736]], "relaxed_in": "r²SCAN+U (U = 2.5 eV on Fe and 1.4 eV on Ti)", "starting_structure": "a calculated one from the Materials Project"}, "values": {"band_gap_eV": 3.06, "gap_type": "indirect", "valence_top_at": "zone-boundary point k = (0.5, 0.5, 0.5)", "conduction_bottom_at": "Γ", "least_direct_gap_eV": 3.12, "least_direct_gap_at": "Γ", "sizes_of_the_largest_moments_within_atomic_spheres_μB": {"Fe": 3.79, "O": 0.18}}, "ground_state": {"method": "r²SCAN+U", "program": "dft", "energy_above_hull_meV_per_atom": 29, "band_gap_eV": 2.08, "magnetic_order": "antiferromagnetic"}, "run_times": {"this_property": ["HSE06 single point (28 atoms, 32 k-points, spin-polarised): 2.2 min on 16 vCPUs (AMD EPYC)."]}}